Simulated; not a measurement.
{"formula": "Hg3CdS4", "space_group": "I-42m", "property": "Bader charges", "method": {"name": "r²SCAN+rVV10, with Bader's analysis of the density", "program": "our DFT code", "known_error": "In our tests on over 100 crystals, our DFT code's and VASP's mean charges of an element differed by 0.01 e in the median, and by about 0.3 e at most, in perchlorates, where our DFT code's match a calculation with all the electrons."}, "notes": ["A Bader charge is not an oxidation state: in a salt it's usually smaller, and in an alloy it also counts how the atoms share the space.", "Our own script averages the atoms' charges, and gives any maximum of the density on a bond between two like atoms of a non-metal or metalloid to those atoms.", "The values leave out spin–orbit coupling.", "The remaining notes are on the crystal's structure and ground state.", "The ground state's two gaps alone don't show whether spin–orbit coupling has inverted the bands."], "caution": "The crystal's structure or ground state is in some doubt; see the notes after the results.", "values": {"mean_charges_e": {"Hg": 0.59, "Cd": 0.93, "S": -0.68}, "mean_basin_volumes_Å3": {"Hg": 25.1, "Cd": 20.6, "S": 26.9}}, "structure": {"cell": {"a": 5.885, "c": 11.762}, "sites": [["Hg", "2a", 0, 0, 0], ["Hg", "4d", 0, 0.5, 0.25], ["Cd", "2b", 0, 0, 0.5], ["S", "8i", 0.2484, 0.2484, 0.3758]], "relaxed_in": "r²SCAN+rVV10", "starting_structure": "a calculated one from the Alexandria database"}, "ground_state": {"method": "r²SCAN+rVV10", "program": "our DFT code", "energy_above_hull_meV_per_atom": 35, "magnetic_order": "none"}, "notes_on_the_results": {"notes": ["The remaining notes are on the crystal's structure and ground state.", "In r²SCAN+rVV10, a gap as narrow as this crystal's is often half the real one, or less."]}, "run_times": {"this_property": ["Our DFT code, r²SCAN+rVV10 single point with Bader charges (8 atoms, 200 k-points): 11 s on 4 vCPUs (AMD EPYC)."]}}